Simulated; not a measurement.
{"formula": "Ni2MnAl", "space_group": "Fm-3m", "property": "surface energy and work function", "of": {"face": "(1 1 1)", "termination": "half a plane of Mn, with Ni at 0.83 Å beneath it as cut"}, "method": {"name": "r²SCAN on a slab", "program": "dft", "known_error": "In our r²SCAN tests on four faces of Fe and Ni, work functions were 0.25 to 1.0 eV too low, and Fe's mean surface energy matched measurement; other magnets' are untested."}, "notes": ["The slab was started in the crystal's magnetic order, and no other was tried at the face.", "The surface stress is rough: in our test on one face of a metal, it went from 0.8 to 1.9 N/m with the mesh and the thickness.", "The moments are sizes, for each element's outermost atoms, however deep those lie. Each is within a sphere whose radius is about 0.4 of its atom's shortest bond, so a change in that bond at the face changes the value by that alone.", "The cut leaves half of one plane on each side, and a face that ends in a whole plane can have very different values.", "The cut breaks 27.8 Ni–Mn (2.50 Å), 20.8 Mn–Al (2.88 Å), 20.8 Ni–Ni (2.88 Å) and 13.9 Ni–Al (2.50 Å) bonds per nm², for the two new faces together.", "The slab is bare and stoichiometric. A learned potential (PET-OMat) chose its cut and starting positions, from which r²SCAN relaxed it. A reconstruction may have been missed, and no other thickness was tried.", "The remaining notes are on the crystal's structure and ground state.", "r²SCAN can give a metal moments that are too large, or that the real one lacks, and can choose the wrong order."], "values": {"surface_energy_J_per_m2": 2.32, "work_function_eV": 3.9, "tensile_surface_stress_averaged_over_directions_N_per_m": 1.6, "outer_atoms_move_out_from_slab_middle_A": {"Mn": -0.06}, "moment_within_spheres_of_topmost_atoms_μB": {"Mn": 4.0, "Ni": 0.42}, "their_moment_within_spheres_in_the_crystal_μB": {"Mn": 3.63, "Ni": 0.61}}, "structure": {"cell": {"a": 5.766}, "sites": [["Ni", "8c", 0.25, 0.25, 0.25], ["Mn", "4a", 0, 0, 0], ["Al", "4b", 0.5, 0.5, 0.5]], "relaxed_in": "r²SCAN", "starting_structure": "a calculated one from the Materials Project", "slab": {"atoms": 32, "thickness_A": 13.3, "surface_cell": {"a": 4.08, "b": 7.06, "gamma": 90.0}}}, "ground_state": {"method": "r²SCAN", "program": "dft", "energy_above_hull_meV_per_atom": 0, "magnetic_order": "ferromagnetic"}, "notes_on_the_results": {"notes": ["Another cut of this face gives 2.17 J/m², as the mean of its two sides.", "Another cut of this face gives 2.23 J/m², as the mean of its two sides."]}, "run_times": {"this_property": ["The learned potential PET-OMat, first guess at the structure, which DFT may not use (4 atoms): 10 s on 4 vCPUs (AMD EPYC).", "The learned potential PET-OMat, screening and relaxations of candidate slabs, 3 runs (at most 96 atoms): from 20 s (1 face) to 52 s (7 faces) on 16 vCPUs (Intel Xeon), summing to 94 s.", "r²SCAN relaxation in a fixed cell, 5 runs (spin-polarised, cell with vacuum): from 17 s (16 atoms, 81 k-points, 4 steps) to 2.1 min (32 atoms, 54 k-points, 5 steps) on 16 vCPUs (AMD EPYC), summing to 4.3 min.", "r²SCAN single point, 6 runs (spin-polarised): from 24 s (16 atoms, 196 k-points, cell with vacuum) to 3.2 min (32 atoms, 112 k-points, cell with vacuum) on 16 vCPUs (AMD EPYC), summing to 7.7 min.", "r²SCAN single point, 3 runs (4 atoms, spin-polarised): from 54 s (3,920 k-points) to 1.8 min (4,480 k-points) on 4 vCPUs (AMD EPYC), summing to 3.7 min.", "Together these used 3.9 vCPU-hours.", "These runs were for 5 cuts of its faces together."]}}